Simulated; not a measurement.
{"formula": "CaSeO4·2H2O", "space_group": "C2/c", "property": "band gap under pressure", "method": {"name": "r²SCAN+rVV10, from cells of slightly less and more volume with the shape and atoms relaxed, at 0 K", "program": "dft", "known_error": "In our tests of r²SCAN on nine mostly stiff crystals without moments, the gap's dE/d ln V was on average 1.0 eV from the measured one and its dE/dP 7 meV per GPa, though a soft crystal's error per GPa can be many times that."}, "notes": ["Its molecules, chains or layers are only weakly bound to one another, so the modulus, and any slope per GPa, is rough.", "The remaining notes are on the crystal's structure and ground state.", "The gap in r²SCAN+rVV10 is typically 20 to 30% too narrow, by our tests."], "caution": "Some of these results are doubtful; see the notes after them.", "values": {"gap_slope_with_pressure_meV_per_GPa": -13.7, "gap_slope_with_log_volume_eV": 0.61, "least_direct_gap_slope_with_log_volume_eV": 0.63, "hydrostatic_bulk_modulus_GPa": 44.8}, "structure": {"cell": {"a": 6.472, "b": 15.383, "c": 5.78, "beta": 116.8}, "sites": [["Ca", "4e", 0, 0.1678, 0.25], ["H", "8f", 0.2447, 0.0038, 0.574], ["H", "8f", 0.2443, 0.4154, 0.2575], ["Se", "4e", 0, 0.6707, 0.25], ["O", "8f", 0.1, 0.2691, 0.5884], ["O", "8f", 0.2227, 0.0666, 0.567], ["O", "8f", 0.2253, 0.3882, 0.9417]], "relaxed_in": "r²SCAN+rVV10", "starting_structure": "a calculated one from the Materials Project"}, "ground_state": {"method": "r²SCAN+rVV10", "program": "dft", "energy_above_hull_meV_per_atom": 3, "band_gap_eV": 4.96, "magnetic_order": "none"}, "notes_on_the_results": {"notes": ["With 2% less and more volume (steps of 0.02 in ln V), and the shape and atoms relaxed, the pressure changes by +0.94 and −0.85 GPa, which is a bulk modulus of 44.8 GPa. Each 1% of volume changes a by 0.33%, b by 0.17% and c by 0.33%, and the angles too.", "The r²SCAN+rVV10 gap changes by −15 meV when squeezed and by +10 meV when stretched, so dE/d ln V is 0.61 eV and dE/dP is −13.7 meV per GPa.", "The least direct gap changes by −15 meV when squeezed and by +11 meV when stretched, so its dE/d ln V is 0.63 eV and its dE/dP is −14.1 meV per GPa.", "A slope of under 1 eV in the volume is within the method's error, so even its sign is unsure."]}, "run_times": {"this_property": ["r²SCAN+rVV10 relaxation in a fixed cell, 9 runs (24 atoms, 168 k-points): from 13 s (1 step) to 32 s (7 steps) on 16 vCPUs (AMD EPYC), summing to 3.2 min.", "r²SCAN+rVV10 single point with band energies, 3 runs (24 atoms, 40 k-points): from 10 s (bands at 62 k-points) to 14 s (bands at 63 k-points) on 16 vCPUs (AMD EPYC), summing to 34 s.", "Together these used 60 vCPU-minutes."]}}